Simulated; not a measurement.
{"formula": "Eu(BF4)2", "space_group": "C2/m", "property": "relaxed structure and formation energy", "method": {"name": "r²SCAN", "program": "dft", "known_error": "On oxides and halides in our tests, it missed measured formation enthalpies by 0.07 eV per atom and volumes by 1% on average. Its competing phases and elements may have used any of our builds. Put on one zero, their energies agreed within 0.13 meV per atom in nine of ten, but about one magnetic run in fifty ended in another state."}, "notes": ["A learned potential took the relaxation's first steps, and DFT finished it. No distortion of lower symmetry was looked for, except any that an order of spins or orbitals brings, so the crystal may be unstable against one.", "The hull is built from a list of measured and predicted phases of these elements, in the same method. Most of those were relaxed by a learned potential and then loosely by DFT, which in a few left the potential's cell as it was.", "A label such as F1 counts that element's sites, in the structure's order.", "Our list of phases has no other structure of this formula, so none was compared.", "r²SCAN can make the volume of a compound of divalent Eu 5% too small.", "Going by its formulas, the lowest mixture of competing phases holds more trivalent Eu than the crystal does. r²SCAN binds that ion too weakly, and so puts the crystal too low against that mixture, by up to about 20 meV per atom.", "r²SCAN can choose the wrong magnetic order, or give one to a crystal that really has none."], "caution": "Some of these results are doubtful; see the notes after them.", "structure": {"cell": {"a": 11.954, "b": 4.895, "c": 4.647, "beta": 111.43}, "sites": [["Eu", "2a", 0, 0, 0], ["B", "4i", 0.347, 0, 0.3979], ["F", "4i", 0.2227, 0, 0.3151], ["F", "4i", 0.403, 0, 0.7241], ["F", "8j", 0.1165, 0.2658, 0.716]], "relaxed_in": "r²SCAN", "before_relaxation": {"source": "a calculated one, made by putting other elements into a structure from the Materials Project or the Crystallography Open Database and relaxing it with the learned potential PET-OMat", "space_group": "C2/m", "cell": {"a": 12.144, "b": 5, "c": 4.805, "beta": 111.75}, "sites": [["Eu", "2a", 0, 0, 0], ["B", "4i", 0.3468, 0, 0.3874], ["F", "4i", 0.2226, 0, 0.3049], ["F", "4i", 0.4023, 0, 0.7076], ["F", "8j", 0.1169, 0.2678, 0.7239]]}}, "values": {"formation_energy_eV_per_atom": -3.423, "energy_above_hull_meV_per_atom": 0, "cohesive_energy_eV_per_atom": 5.39, "band_gap_eV": 2.22, "gap_is_direct": false, "least_direct_gap_eV": 2.24, "density_g_per_cm3": 4.27, "volume_Å3_per_atom": 11.51, "magnetic_order": "ferromagnetic", "kind_of_order_is_decided_in_this_method": false, "net_moment_μB_per_formula_unit": 7.0, "dimensions_of_bonding": 3, "is_polar": false, "nearest_neighbours_Å": {"B–F": 1.39, "Eu–F": 2.53}, "neighbours": {"Eu": "10 F (2 at 2.53, 4 at 2.59 and 4 at 2.81 Å) [4 more F at 3.36 Å]", "B": "4 F (1 at 1.39, 2 at 1.40 and 1 at 1.42 Å)", "F1": "1 B at 1.39 Å and 1 Eu at 2.53 Å", "F2": "1 B at 1.42 Å and 2 Eu at 2.81 Å", "F3": "1 B at 1.40 Å and 1 Eu at 2.59 Å"}, "lowest_mixture_of_other_formulas": [{"formula": "BF3", "space_group": "P2_1/c", "share_of_atoms": 0.679, "formation_energy_eV_per_atom": -2.998, "structure_is_from": "the Materials Project"}, {"formula": "Eu5F12", "space_group": "I4/m", "share_of_atoms": 0.309, "formation_energy_eV_per_atom": -4.224, "structure_is_from": "our own calculations"}, {"formula": "B", "share_of_atoms": 0.012}], "energy_above_that_mixture_meV_per_atom": -83}, "notes_on_the_results": {"notes": ["The lowest orders that were compared lie within 1 meV per magnetic atom of each other, so in this method the crystal would order only below about 10 K, if at all, unless other pairs of spins couple more strongly.", "Through its 10 F, Eu shares edges with 2 Eu, and corners with 10 B. Through its 4 F, B shares corners with 5 Eu.", "The formation energy is relative to distorted bcc Eu (antiferromagnetic in r²SCAN), α-rhombohedral B and F₂ molecules.", "The relaxed crystal is itself among the listed phases, one built by analogy with a form of BaB₂F₈.", "The magnetic order is undecided, since the lowest states are too close to rank with confidence.", "The gap depends on the order: in r²SCAN and on the same k-points, another state, with opposed spins and no net moment, has a gap that is 0.14 eV wider.", "The band gap is indirect, from the zone-boundary point k = (0.5, 0.5, 0) to Γ. Both edges of the gap belong to the majority spin. The least direct gap within one spin lies at Γ. r²SCAN puts europium's filled 4f states too high, so the real gap may be much wider than r²SCAN's. Here k is in the reciprocal axes of the conventional cell."]}, "run_times": {"relaxation_and_ground_state": ["r²SCAN single point, 2 runs (spin-polarised): 7 s (11 atoms, 75 k-points) and 15 s (22 atoms, 168 k-points) on 16 vCPUs (AMD EPYC).", "r²SCAN single point, 11 runs (spin-polarised): from 4 s (11 atoms, 60 k-points, light settings) to 19 s (22 atoms, 30 k-points, light settings) on 4 vCPUs, summing to 88 s.", "r²SCAN relaxation (11 atoms, 75 k-points, spin-polarised, 7 steps): 13 s on 4 vCPUs (Intel Xeon 6975P-C).", "r²SCAN single point with band energies (11 atoms, 336 k-points, bands at 138 k-points, spin-polarised): 11 s on 16 vCPUs (AMD EPYC).", "r²SCAN single point with band energies (11 atoms, 336 k-points, bands at 35 k-points, spin-polarised): 16 s on 4 vCPUs (Intel Xeon 6975P-C).", "Together these used 17 vCPU-minutes."]}}